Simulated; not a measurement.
{"title": "O₂ breaking its O–O bond, on bare Ru(0001)", "sort": "an etchant's dissociation", "process": "chemical etching, by neutral molecules or atoms in a vacuum, with no ions, light or solvent", "equation": "the surface + O₂(g) → 2 O (each on 3 Ru)", "notation": "A star marks an atom that is bound to the rest of the solid, a dot a dangling bond, and (g) one molecule or atom in the gas.", "surface": "bare Ru(0001).", "molecules": ["O₂, oxygen"], "series": [{"series": "A molecule breaks one of its bonds on a bare surface (the surface: bare Ru(0001))", "what_changes": "the etchant", "here": "O₂"}, {"series": "A molecule breaks one of its bonds on a bare surface (the etchant: O₂)", "what_changes": "the surface and its site", "here": "bare Ru(0001)"}], "method": {"slab": "The slab was cut from the bulk crystal, with 4 atomic layers. The lowest 2 are held at the bulk's places. For this record DFT relaxed all but the 32 held atoms of the slab's 64 (Ru₆₄), in a periodic cell of 10.79 by 10.79 Å at 120° (1.01 nm²) that is 25 Å high.", "dft": "Plane-wave PAW DFT, with a cutoff of 540 eV (around which the plane waves fade out), a 3×3 mesh of k-points shifted from Γ by 0.5 and 0.5 of a step, Gaussian smearing of 0.2 eV and a dipole correction. Each gas is one molecule in a box, at the same cutoff. Structures were converged on r²SCAN+rVV10's own forces, to 0.03 eV/Å unless a doubt says otherwise, by our optimiser, in which a learned potential only chooses the next point. Each energy is then a single point with a search for lower electronic states, magnetic ones included. The values in rev-vdW-DF2 and RPBE are such single points on r²SCAN+rVV10's structures, and not those methods' own minima or saddles. RPBE has no dispersion term, so can put a state that dispersion binds, as it does a large adsorbed molecule, far too high.", "search": "Paths were searched with the potential PET-MAD (PET-MAD-S 1.6, learned from r²SCAN without spin), with D3(BJ) added. From 2 choices of reacting atoms it relaxed 105 poses with the bonds half made, tried to climb from 19 of them to saddles, and drove the bonds from 10 other starts, and found 13 paths, repeats included. The choices were of these sorts: with only O drawn to Ru; with O drawn to Ru and O to Ru. 6 of the lowest paths were then tried in DFT. The record gives one that runs downhill from the gas if there is one, and otherwise the lowest, preferring those without side reactions. A lower path, or another reaction altogether, may exist. Any barrier between the gas and the path's start wasn't searched for in DFT. Beside those counts, a second search from 40 new starts, with another learned potential, offered DFT no further path. The lowest product was sought from poses of the whole gas, and then by 350 relaxations in another learned potential, with the fragments set down at random sites or as in like cases' products. DFT relaxed 2 of the forms that those searches gave. The times that are listed leave out those searches' runs on the potentials.", "zero_point_terms": "They are harmonic, from the vibrations of 3 atoms at and around the reacting bonds, with all the others held.", "warnings": "The optimiser's points go through the program's interface for dynamics, which can warn of a trajectory's energy whenever the search jumps to an unrelated structure. A real change of electronic state at a given structure shows against its single point, and is then listed as a doubt."}, "known_errors": ["This sort of step hasn't been checked against measurements. Where 17 saddles from the same search were set against experiments, mostly for small molecules on silicon and metals, r²SCAN+rVV10's energy from the gas was off by 0.38 eV on average (70% of their mean size), and too low in 16. In a related check of 14 measured bonds of H, O, Cl and I atoms to metals, r²SCAN+rVV10 overbound by a mean 12% (28% in the four with a halogen), where RPBE erred by 5%.", "In a random 44 steps with a whole barrier, a harder search from another seed moved that by a mean 0.04 eV (3%), and lowered no highest saddle by over 0.05 eV, but in two it found only a barrier 0.3 or 0.5 eV (5 or 48%) higher. Of eight with a partial or stray path, it lowered one by 1.05 eV (75% of those barriers' mean). Of 11 with no barrier, it gave a saddle in one. ", "Energies are electronic ones, extrapolated to no smearing, with no zero-point, thermal or entropy terms and no spin–orbit coupling. They hold for this slab and coverage, and the slab's size wasn't varied for this case."], "reacting_bonds": {"mechanism_searched": "One O–O bond parts. The halves were drawn towards open atoms of the surface, but are free to end anywhere, or to part further.", "site_and_mechanism": "with only O drawn to Ru", "bonds_to_break": ["O65–O66"], "pairs_that_the_search_drew_together": ["Ru49–O65"]}, "outcome": "No barrier was found along this path. DFT followed it downhill to the reacted state. It starts 2.28 eV below the reactants apart, with the gas's nearest atom 1.9 Å from one of the surface's. That took a rough scan of the bonds' lengths out of a shallow minimum, which rose by no more than 0.02 eV. The lowest product found is another form of 2 O (each on 3 Ru).", "values": [{"quantity": "barrier from the path's start to its end", "definition": "No saddle was found, in r²SCAN+rVV10. The other methods didn't test that.", "eV": {"r²SCAN+rVV10": 0.0}}, {"quantity": "adsorption energy", "definition": "The energy of the path's start less that of the reactants apart. It's negative where the gas binds, before it reacts. Only places near the reacting sites were searched.", "eV": {"r²SCAN+rVV10": -2.28, "rev-vdW-DF2": -2.32, "RPBE": -1.51}, "agreement": "The slab's 2 methods with dispersion agree on the sign, and span 0.04 eV, or 2% of r²SCAN+rVV10's value. RPBE, without dispersion, has the same sign as r²SCAN+rVV10.", "zero_point_term_to_add_eV": {"r²SCAN+rVV10": 0.03}}, {"quantity": "reaction energy", "definition": "The energy of the path's end less that of the reactants apart. It's negative where the step releases energy. The product is the minimum in which this path ends, and may not be the lowest.", "eV": {"r²SCAN+rVV10": -5.82, "rev-vdW-DF2": -5.66, "RPBE": -4.69}, "agreement": "The slab's 2 methods with dispersion agree on the sign, and span 0.16 eV, or 3% of r²SCAN+rVV10's value. RPBE, without dispersion, has the same sign as r²SCAN+rVV10.", "zero_point_term_to_add_eV": {"r²SCAN+rVV10": 0.05}}, {"quantity": "reaction energy to the lowest product found", "definition": "The energy of the same bond's splitting, to the lowest product of a separate search over sites and conformers, which a learned potential proposed and DFT relaxed. No path to that product was calculated. This case's series take this value. In it O65 is bonded to Ru52, Ru64 and Ru49; O66 is bonded to Ru50, Ru61 and Ru49.", "eV": {"r²SCAN+rVV10": -6.04, "rev-vdW-DF2": -5.8, "RPBE": -4.78}, "agreement": "The slab's 2 methods with dispersion agree on the sign, and span 0.24 eV, or 4% of r²SCAN+rVV10's value. RPBE, without dispersion, has the same sign as r²SCAN+rVV10."}], "states": {"about": "All of these are r²SCAN+rVV10's, unless a key names another method. An atom's number is its place in the cell, and a bonded neighbour is any atom within about 1.3 times the sum of the covalent radii, which at a saddle can be a mere contact. Energies count from the surface before the step, with any arriving gas far away. Stiff vibrations are the harmonic ones above 1300 cm⁻¹, of the atoms around the reacting bonds alone. Atoms' moments are Hirshfeld's. Where a molecule has no bound empty level, its LUMO is a state of its box. A d band's centre is taken from 10 eV below the Fermi level to 5 eV above. The dipole is the whole cell's, and is positive where its positive end is on top.", "in_order": [{"state": "the surface before the step", "is": "a minimum", "bonded_neighbours_Å": {"Ru49": "9 Ru at 2.57 to 2.70"}, "bader_charges_e": {"Ru49": -0.06}, "work_function_eV": 5.15, "d_band_centres_from_the_fermi_level_eV": {"Ru49": -1.65}, "dipole_e_Å": 0.02}, {"state": "the arriving gas", "is": "a molecule of O₂", "lengths_Å": {"O65–O66": 1.21}, "stiff_vibrations_per_cm": [1627], "bonded_neighbours_Å": {"O65": "O66 1.21", "O66": "O65 1.21"}, "bader_charges_e": {"O65": 0.0, "O66": 0.0}, "moments_muB": {"molecule": 2.0, "O65": 1.0, "O66": 1.0}, "homo_lumo_gap_eV": {"r²SCAN+rVV10": 3.44}}, {"state": "the path's start", "is": "a minimum", "energy_eV": -2.28, "lengths_Å": {"O65–O66": 1.47, "Ru49–O65": 2.09}, "bonded_neighbours_Å": {"Ru49": "O65 2.09, 9 Ru at 2.59 to 2.76", "O65": "O66 1.47, Ru49 2.09, Ru54 2.09", "O66": "O65 1.47, Ru53 1.94"}, "bader_charges_e": {"Ru49": 0.18, "O65": -0.5, "O66": -0.44, "sum over the atoms from the gas": -0.94}, "work_function_eV": 5.39, "dipole_e_Å": -0.12, "other_bonds_since_the_reactants": "Ru53–O66 and Ru54–O65 formed"}, {"state": "the path's end", "is": "a minimum", "energy_eV": -5.82, "lengths_Å": {"O65–O66": 4.16, "Ru49–O65": 2.03}, "bonded_neighbours_Å": {"Ru49": "O65 2.03, 9 Ru at 2.60 to 2.78", "O65": "Ru50 2.02, Ru54 2.03, Ru49 2.03", "O66": "Ru53 1.97, Ru57 1.97, Ru58 1.99"}, "bader_charges_e": {"Ru49": 0.21, "O65": -0.88, "O66": -0.91, "sum over the atoms from the gas": -1.79}, "work_function_eV": 5.34, "dipole_e_Å": -0.09, "other_bonds_since_the_reactants": "Ru50–O65, Ru53–O66, Ru54–O65, Ru57–O66 and Ru58–O66 formed"}]}, "structures": {"about": "Positions in Å of the reacting groups and the atoms that hold them, with the vacuum along +z. The minima and saddles are r²SCAN+rVV10's. The slab is periodic in its plane, so two bonded atoms may be printed a cell apart.", "the path's start": "Ru49 1.33 0.80 12.36; Ru50 -0.04 3.14 12.29; Ru53 4.07 0.77 12.36; Ru54 2.66 3.13 12.35; Ru57 -4.03 0.78 12.30; Ru58 5.43 3.13 12.29; O65 2.19 1.85 13.94; O66 3.47 1.15 14.17", "the path's end": "Ru49 1.38 0.81 12.38; Ru50 0.02 3.08 12.38; Ru53 4.00 0.72 12.37; Ru54 2.61 3.14 12.35; Ru57 -3.96 0.73 12.37; Ru58 5.39 3.21 12.37; O65 1.34 2.34 13.71; O66 5.41 1.55 13.47"}, "run_times": ["search for the step's paths with the learned potential PET-MAD and D3(BJ) (66 atoms): 568 s on 16 vCPUs (AMD EPYC).", "starts for a second search with the learned potential PET-MAD and D3(BJ) (66 atoms): 224 s on 8 vCPUs (AMD EPYC).", "searches for saddles and their ends with a learned potential, and not DFT (66 atoms): 13 s on one shared H100.", "r²SCAN+rVV10 relaxation, with the learned potential PET-MAD choosing the steps, 6 runs (64 to 66 atoms): 110 to 1,295 s each on 16 vCPUs (AMD EPYC, AMD EPYC 9755, Intel Xeon 6975P-C).", "r²SCAN+rVV10 single point, with a search for lower electronic states, 8 runs (64 to 66 atoms): 600 to 1,283 s each on 16 vCPUs (AMD EPYC, AMD EPYC 9755, Intel Xeon, Intel Xeon 6975P-C).", "r²SCAN+rVV10 relaxation of a molecule in the DFT code, with the learned potential PET-MAD choosing the steps (2 atoms): 62 s on 8 vCPUs (AMD EPYC).", "r²SCAN+rVV10 single point of a molecule in the DFT code, with a search for lower electronic states (2 atoms): 50 s on 8 vCPUs (AMD EPYC).", "r²SCAN+rVV10 search for saddles and their ends in the DFT code, with the learned potential PET-MAD choosing the steps (66 atoms): 9,197 s on 16 vCPUs (AMD EPYC).", "rev-vdW-DF2 single point, with a search for lower electronic states, 2 runs (64 to 66 atoms): 306 to 433 s each on 16 vCPUs (Intel Xeon, Intel Xeon 6975P-C).", "RPBE single point, with a search for lower electronic states, 2 runs (64 to 66 atoms): 364 to 365 s each on 16 vCPUs (AMD EPYC, Intel Xeon 6975P-C).", "rev-vdW-DF2 single point of a molecule in the DFT code, with a search for lower electronic states (2 atoms): 35 s on 8 vCPUs (Intel Xeon).", "RPBE single point of a molecule in the DFT code, with a search for lower electronic states (2 atoms): 17 s on 8 vCPUs (Intel Xeon).", "rev-vdW-DF2 single points on 2 structures in the DFT code, with a search for lower electronic states (66 atoms): 1,203 s on 16 vCPUs (Intel Xeon).", "RPBE single points on 2 structures in the DFT code, with a search for lower electronic states (66 atoms): 981 s on 16 vCPUs (Intel Xeon 6975P-C).", "r²SCAN+rVV10 force constants by finite differences in the DFT code, 3 runs (64 to 66 atoms): 227 to 2,259 s each on 16 vCPUs (Intel Xeon).", "r²SCAN+rVV10 force constants by finite differences in the DFT code (2 atoms): 119 s on 8 vCPUs (Intel Xeon)."]}